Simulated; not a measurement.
{"formula": "Ca2IrPd3Sb4", "space_group": "P-4m2", "property": "Mössbauer parameters", "of": {"nucleus": "121Sb"}, "method": {"name": "r²SCAN", "program": "dft", "known_error": "In our tests its isomer shifts missed 16 measured ones by 0.5 mm/s on average, and its quadrupole couplings missed 83 measured ones of various elements, three of them Sb's, by 10% in the median."}, "notes": ["The parameters are for atoms at rest. Velocities are for the γ ray of 37.13 keV. The coupling is eQVzz, for the ground level's tabulated quadrupole moment Q of −543 mb (Stone, IAEA, INDC(NDS)-0833, 2021). A site's number counts its element's sites in the structure's order.", "The isomer shift is against InSb, from the density at the nucleus by a straight line that is fitted to the measured shifts of 16 sites. In our tests that line put InSb itself at +0.47 mm/s, and not at zero. How well it ranks similar crystals hasn't been tested.", "Spin–orbit coupling is left out, which can move the gradients at and beside Ir and Sb. In our tests it moved some heavy elements' by next to nothing, and Bi's in Bi₂Se₃ by over half."], "structure": {"cell": {"a": 4.526, "c": 10.902}, "sites": [["Ca", "2g", 0, 0.5, 0.2355], ["Ir", "1a", 0, 0, 0], ["Pd", "1b", 0.5, 0.5, 0], ["Pd", "2g", 0, 0.5, 0.6365], ["Sb", "1c", 0.5, 0.5, 0.5], ["Sb", "1d", 0, 0, 0.5], ["Sb", "2g", 0, 0.5, 0.8729]], "relaxed_in": "r²SCAN", "starting_structure": "a calculated one from the Alexandria database"}, "values": {"sites": {"Sb1": {"isomer_shift_mm_per_s": -0.98, "quadrupole_coupling_mm_per_s": 7.45, "Vzz_1e21_V_per_m2": -17.0, "asymmetry": 0, "Vzz_axis": "along c"}, "Sb2": {"isomer_shift_mm_per_s": -1.11, "quadrupole_coupling_mm_per_s": 7.86, "Vzz_1e21_V_per_m2": -17.9, "asymmetry": 0, "Vzz_axis": "along c"}, "Sb3": {"isomer_shift_mm_per_s": 2.1, "quadrupole_coupling_mm_per_s": -1.98, "Vzz_1e21_V_per_m2": 4.51, "asymmetry": 0.28, "Vzz_axis": "at right angles to c"}}, "mean_isomer_shift_mm_per_s": 0.53}, "ground_state": {"method": "r²SCAN", "program": "dft", "energy_above_hull_meV_per_atom": 109, "magnetic_order": "none"}, "notes_on_the_results": {"notes": ["By Löwdin's projections, Sb1's valence shell holds 1.68 s and 3.45 p electrons, of which the p orbital along the axis of Vzz holds 1.33 electrons, and the two across it 1.06 each on average; Sb2's valence shell holds 1.69 s and 3.44 p electrons, of which the p orbital along the axis of Vzz holds 1.33 electrons, and the two across it 1.05 each on average; Sb3's valence shell holds 1.54 s and 3.60 p electrons, of which the p orbital along the axis of Vzz holds 1.21 electrons, and the two across it 1.20 each on average. These counts move charge from anions to cations, so they compare only between sites with like neighbours, and to about 0.03 electron. In our tests such counts followed large changes of a gradient, but not always those of about 10%. In a few test crystals an s electron was worth about −19 mm/s of shift, and a p electron +1."]}, "run_times": {"this_property": ["r²SCAN single point with electric field gradients (10 atoms, 1,690 k-points): 39 s on 16 vCPUs (Intel Xeon).", "r²SCAN single point with electric field gradients (10 atoms, 784 k-points): 83 s on 4 vCPUs (Intel Xeon).", "r²SCAN single point (10 atoms, 384 k-points): 73 s on 4 vCPUs (Intel Xeon).", "Together these used 21 vCPU-minutes."]}}